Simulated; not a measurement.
{"formula": "RbNdMo2O8", "space_group": "Pbcn", "property": "elastic stiffness", "method": {"name": "r²SCAN, from the stresses under strains of about 1% with the atoms relaxed, at 0 K", "program": "our DFT code", "known_error": "In our tests of r²SCAN on semiconductors and insulators without moments, the bulk modulus was typically 6% from the measured one (167 crystals), and the shear modulus 4%, mostly too high (57)."}, "notes": ["The constants are the independent ones, in Voigt's notation, with x along a and y in the plane of a and b.", "The first three moduli are a polycrystal's, as Hill's means of Reuss's and Voigt's bounds, and they give the sound speeds and the Debye temperature. The hydrostatic bulk modulus is a single crystal's, in the limit of zero pressure. The minimum conductivity is Cahill's estimate of what vibrations alone would carry in the same solid fully disordered, at high temperature, and isn't the crystal's.", "An elastically stable crystal can still have unstable vibrations.", "With 4f held in the core, any softening from those electrons' order or their response to a strain is left out. In our tests on 19 such crystals of trivalent lanthanides, eight of them elements, the bulk modulus was typically 4% from the measured one.", "The remaining notes are on the crystal's structure and ground state.", "Nd is calculated as trivalent, with its 4f electrons held in the core, so their moment and levels are left out. Its PAW file is pslibrary's, regenerated with an added f projector that was set by agreement with VASP.", "The gap in r²SCAN is usually too narrow, but the 4f levels that are left out, above all Pr's and Tb's, can really lie inside a wide gap, and make the real one narrower still."], "structure": {"cell": {"a": 5.184, "b": 19.056, "c": 8.261}, "sites": [["Rb", "4c", 0, 0.2299, 0.25], ["Nd", "4c", 0, 0.9933, 0.25], ["Mo", "8d", 0.0197, 0.3995, 0.5158], ["O", "8d", 0.1034, 0.3156, 0.9748], ["O", "8d", 0.2348, 0.4091, 0.683], ["O", "8d", 0.2205, 0.4015, 0.3431], ["O", "8d", 0.2452, 0.4629, 0.0011]], "relaxed_in": "r²SCAN", "starting_structure": "a measured one from the Crystallography Open Database"}, "values": {"bulk_modulus_GPa": 31.6, "shear_modulus_GPa": 15.6, "young_modulus_GPa": 40.2, "poisson_ratio": 0.29, "elastically_stable": true, "elastic_constants_GPa": {"C11": 84.2, "C12": 19.8, "C13": 29.8, "C22": 29.6, "C23": 21.5, "C33": 64.6, "C44": 13.6, "C55": 31.8, "C66": 8.1}, "density_g_per_cm3": 4.47, "hydrostatic_bulk_modulus_GPa": 27.6, "bulk_modulus_bounds_GPa": [27.6, 35.6], "shear_modulus_bounds_GPa": [13.4, 17.9], "universal_anisotropy_index": 2.0, "bulk_over_shear_modulus": 2.03, "young_moduli_along_x_y_z_GPa": [66.1, 21.1, 45.6], "linear_compressibilities_along_x_y_z_per_TPa": [3.71, 28.1, 4.42], "longitudinal_sound_speed_km_per_s": 3.42, "transverse_sound_speed_km_per_s": 1.87, "mean_sound_speed_km_per_s": 2.08, "debye_temperature_K": 241, "minimum_lattice_thermal_conductivity_W_per_m_K": 0.6}, "ground_state": {"method": "r²SCAN", "program": "our DFT code", "energy_above_hull_meV_per_atom": 0, "magnetic_order_without_4f_moments": "none"}, "run_times": {"this_property": ["Our DFT code, r²SCAN relaxation in a fixed cell for the elastic constants, 3 runs (48 atoms, 24 k-points, 6 steps): 3.8 to 5.8 min each on 4 vCPUs (Intel Xeon), summing to 15 min.", "Our DFT code, r²SCAN relaxation in a fixed cell for the elastic constants, 3 runs (48 atoms, 24 k-points): from 32 s (5 steps) to 99 s (6 steps) on 16 vCPUs, summing to 3.3 min.", "Our DFT code, r²SCAN relaxation in a fixed cell for the elastic constants (48 atoms, 24 k-points, 4 steps): 4 s on one H100 GPU.", "Together these used 1.9 vCPU-hours and 4 s of an H100."]}}